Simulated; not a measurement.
{"material": "amorphous SiO₂/largely crystalline HfO₂ with an oxide layer of 75% V and 25% Mg", "family": "dipole layers between amorphous silica and largely crystalline hafnia", "design": {"dopant": "Mg", "codopant": "V", "share": 75}, "added_cations_1e14_per_cm2": {"Mg": 1.81, "V": 5.44}, "method": "Learned potentials made this structure. NEP89 quenched the two films, and PET-MAD relaxed them, and then, with every mass set to 25 u, melted the middle of the stack at 5000 K, held it at 3200 K for 4.5 ps, cooled it to 1400 K in 9 ps and then to 100 K, and relaxed it. r²SCAN at 500 eV (PAW, Γ point, dipole correction) then relaxed it for up to 12 steps, towards 0.12 eV/Å. Atoms tagged 0 stayed where the potentials put them, and those tagged 2 moved as one body. The undoped stacks' and crystalline oxides' values were calculated beforehand in the DFT code, with the same PAW files. A threshold shift is the vacuum step of a blank, which is the same stack with a layer of HfO₂, less this stack's.", "check_against_measurements": "This method missed its check: for six elements, differences between mean shifts were 0.32 V off, where 0.25 was allowed and predicting no change gives 0.44. That supports a large change's direction, and not its size. The other quantities are unchecked. No measured shift was compared for V.", "limits": "There is no silicon channel, gate metal or fixed charge, and the layer was put at the interface by hand. The potentials have no explicit long-range electrostatics. PET-MAD's energies favour large dipoles more than r²SCAN's do, so it probably exaggerates differences between layers. The slab's free faces can set its gap. The melt's height is fixed by an assumed volume for each oxide, which the added thickness mostly repeats.", "note": "This is one small glass. Its step scatters from glass to glass by 0.6 to 1.2 V, depending on the layer, so only the mean of many is a prediction. A state's shares are as the DFT code divides it among the atoms, and another division would give other shares.", "zero_of_the_shifts": "The blank only adds HfO₂ to HfO₂, which should shift nothing, yet its vacuum step lies 0.26 ± 0.05 V from that of the stack with no layer, for an unknown cause. So the zero of these shifts is unsure by about that much, and those from the blank were mostly more negative than the measured ones. This layer's mean shift is negative from the blank and positive from the stack with no layer, so the calculation doesn't show which way it moves a threshold.", "threshold_shift_of_all_cells_V": {"mean": -0.154, "standard_error": 0.07, "cells": 122, "mean_from_the_stack_with_no_layer": 0.121}, "r2SCAN": {"vacuum_step_hafnia_less_silica_eV": -1.407, "slab_gap_eV": 1.973, "highest_filled_state_shares": {"O": 0.94, "Si": 0.04, "Hf": 0.0, "Mg": 0.01, "V": 0.0}, "lowest_empty_state_shares": {"O": 0.25, "Si": 0.01, "Hf": 0.01, "Mg": 0.0, "V": 0.72}, "threshold_shift_V": 0.236, "largest_force_left_eV_per_angstrom": 0.101, "dopants": {"Mg": {"effective_coordination_number": 4.7, "oxygen_bond_angstrom": 2.081, "share_of_its_oxygens_on_Si": 0.11, "share_of_its_oxygens_on_Hf": 0.67}, "V": {"effective_coordination_number": 3.85, "oxygen_bond_angstrom": 1.728, "share_of_its_oxygens_on_Si": 0.12, "share_of_its_oxygens_on_Hf": 0.67}}, "Si_O_Si_bridges": 44, "oxygens_on_one_Si": 8, "O_O_bonds": 0}, "structure_from_the_learned_potentials": {"cell_angstrom": [10.5, 10.5, 29.0], "elements": "O O O O O Si Si O O O O O O O Si O O Si O O O Si Si Si Si O O Si O O O Si O Si O O O O O O O Si O O O Si O Si O O Si Si O O Si O Si O O Si Si O O O Si O Si O O Si O Si Hf Hf Hf Hf Hf O O O O Hf O O Hf O Hf Hf Hf O O O O Hf O Hf O O O O O O O O O O O O O O O Hf Hf O Hf O Hf O O O Hf O Hf O O O O Hf O Hf O Hf Hf Hf O O O O O O O O O Hf Mg V O O O V O O V O O O O O O V V O O V O Mg O O O", "tags": "1110111100111110000111101000101100000110110110000100000100101100011000012121212121222121221112221112222122112112122122121111221111112122122122111111111111111111111111111", "positions_angstrom": [[3.407, 1.025, 18.27], [0.212, 7.63, 12.211], [2.396, 4.571, 9.716], [6.349, 4.383, 5.544], [7.036, 8.914, 9.121], [5.982, 9.035, 12.249], [1.828, 7.447, 11.845], [2.101, 7.589, 10.233], [3.03, 7.819, 5.896], [0.044, 4.913, 8.275], [10.244, 0.355, 9.631], [5.427, 4.491, 15.25], [2.756, 0.676, 12.969], [6.017, 5.028, 11.344], [3.21, 10.037, 11.912], [4.617, 9.996, 6.065], [5.6, 1.878, 5.55], [1.66, 4.864, 8.331], [2.139, 3.711, 7.299], [7.207, 0.653, 14.542], [7.954, 7.105, 11.179], [6.55, 3.456, 11.519], [2.463, 8.855, 9.258], [7.954, 4.515, 5.808], [6.389, 6.45, 10.793], [3.749, 8.804, 8.245], [10.024, 2.492, 7.23], [2.183, 3.877, 5.678], [6.332, 2.794, 9.998], [4.959, 3.397, 7.624], [2.705, 10.069, 10.346], [9.323, 3.02, 12.656], [3.728, 3.622, 5.248], [8.817, 10.15, 5.945], [9.662, 0.844, 5.213], [1.021, 2.878, 5.082], [1.15, 9.013, 8.243], [2.316, 6.072, 12.443], [6.385, 6.492, 9.163], [2.187, 6.271, 7.736], [8.822, 2.554, 14.099], [2.679, 3.097, 10.38], [5.723, 0.973, 8.023], [9.494, 8.512, 9.774], [2.633, 8.662, 12.549], [6.803, 7.678, 8.095], [1.872, 5.429, 5.269], [10.202, 9.527, 8.727], [5.679, 7.827, 6.926], [1.316, 2.282, 10.119], [5.149, 3.364, 5.996], [10.038, 2.383, 5.602], [9.385, 9.998, 7.446], [8.171, 4.303, 7.424], [5.798, 0.552, 6.441], [3.847, 2.247, 9.643], [9.48, 3.697, 8.172], [8.848, 3.365, 5.062], [9.815, 1.709, 11.803], [4.233, 8.568, 6.731], [8.019, 8.64, 10.383], [9.32, 2.923, 9.566], [7.244, 10.468, 6.061], [8.555, 5.945, 5.292], [9.135, 7.288, 6.011], [2.933, 3.364, 11.924], [5.259, 2.346, 8.854], [8.223, 7.359, 7.37], [0.26, 7.228, 6.189], [1.817, 6.752, 6.224], [8.934, 8.699, 5.21], [10.298, 1.813, 10.272], [0.876, 1.261, 23.502], [4.809, 4.726, 19.861], [3.47, 3.012, 22.417], [4.841, 8.109, 19.755], [8.719, 6.511, 22.393], [6.118, 6.289, 19.739], [2.354, 4.76, 22.121], [0.908, 5.418, 17.778], [7.599, 4.762, 22.109], [1.945, 4.36, 13.307], [4.841, 3.016, 23.89], [7.283, 10.006, 23.927], [6.135, 1.26, 23.513], [6.469, 9.44, 16.49], [3.471, 6.513, 22.414], [8.958, 1.718, 15.873], [8.717, 10.011, 22.392], [2.028, 3.009, 23.938], [0.134, 2.592, 16.346], [8.579, 4.791, 18.44], [2.156, 0.701, 15.824], [6.136, 4.761, 23.51], [10.086, 3.011, 23.868], [0.88, 4.759, 23.503], [8.831, 1.41, 18.238], [5.888, 2.722, 12.74], [5.678, 4.263, 17.976], [4.88, 1.268, 21.931], [4.881, 8.262, 21.93], [7.284, 6.511, 23.924], [2.026, 6.512, 23.93], [6.223, 0.812, 18.528], [7.6, 8.261, 22.106], [10.128, 1.265, 21.912], [1.874, 5.346, 15.213], [9.102, 8.2, 18.231], [10.128, 8.265, 21.914], [8.976, 2.972, 20.256], [8.745, 8.62, 14.032], [6.137, 8.259, 23.508], [7.508, 3.024, 18.543], [7.284, 3.012, 23.926], [0.88, 8.262, 23.501], [6.67, 8.59, 19.056], [3.469, 10.014, 22.413], [4.84, 10.014, 23.885], [8.795, 10.2, 16.256], [2.025, 10.012, 23.934], [10.488, 8.128, 19.822], [0.885, 6.423, 20.086], [4.757, 1.42, 19.818], [9.014, 10.072, 20.105], [10.087, 6.512, 23.868], [4.84, 6.513, 23.89], [3.614, 3.068, 20.271], [7.926, 9.97, 18.185], [3.912, 8.972, 18.182], [1.716, 2.167, 17.382], [3.7, 6.455, 20.248], [10.332, 4.797, 19.647], [8.717, 3.012, 22.394], [10.223, 1.304, 19.804], [2.352, 1.264, 22.118], [10.128, 4.76, 21.916], [2.934, 3.788, 17.255], [2.355, 8.265, 22.12], [4.878, 4.766, 21.93], [3.898, 10.016, 20.339], [10.084, 10.017, 23.867], [7.599, 1.261, 22.115], [6.221, 8.8, 13.828], [7.719, 6.734, 18.617], [4.808, 10.494, 17.077], [2.275, 9.85, 18.89], [7.363, 2.687, 16.506], [9.006, 6.037, 13.699], [0.828, 2.995, 19.177], [3.139, 1.306, 14.606], [4.702, 1.154, 15.313], [0.917, 0.525, 18.277], [2.288, 5.311, 16.831], [8.14, 3.731, 11.816], [0.132, 3.967, 12.805], [7.432, 9.543, 11.584], [2.764, 2.93, 14.589], [1.289, 9.865, 20.348], [8.92, 6.581, 20.274], [9.114, 7.391, 12.918], [5.419, 5.372, 16.625], [4.831, 10.089, 11.917], [6.746, 6.432, 16.776], [7.363, 9.607, 15.026], [5.531, 7.642, 11.488], [6.152, 2.597, 14.647], [6.146, 3.026, 20.032], [1.467, 8.508, 18.314], [3.889, 6.209, 17.035]]}, "structure_after_r2SCAN": {"cell_angstrom": [10.5, 10.5, 29.0], "elements": "O O O O O Si Si O O O O O O O Si O O Si O O O Si Si Si Si O O Si O O O Si O Si O O O O O O O Si O O O Si O Si O O Si Si O O Si O Si O O Si Si O O O Si O Si O O Si O Si Hf Hf Hf Hf Hf O O O O Hf O O Hf O Hf Hf Hf O O O O Hf O Hf O O O O O O O O O O O O O O O Hf Hf O Hf O Hf O O O Hf O Hf O O O O Hf O Hf O Hf Hf Hf O O O O O O O O O Hf Mg V O O O V O O V O O O O O O V V O O V O Mg O O O", "tags": "1110111100111110000111101000101100000110110110000100000100101100011000012121212121222121221112221112222122112112122122121111221111112122122122111111111111111111111111111", "positions_angstrom": [[3.215, 0.828, 17.986], [0.231, 7.45, 12.136], [2.386, 4.544, 9.719], [6.349, 4.383, 5.544], [7.01, 8.926, 9.091], [5.885, 9.031, 12.128], [1.853, 7.365, 11.813], [2.131, 7.529, 10.203], [3.03, 7.819, 5.896], [0.044, 4.913, 8.275], [10.25, 0.355, 9.624], [5.097, 4.345, 14.999], [2.566, 0.672, 12.813], [5.974, 5.044, 11.317], [3.118, 10.007, 11.845], [4.617, 9.996, 6.065], [5.6, 1.878, 5.55], [1.66, 4.864, 8.331], [2.139, 3.711, 7.299], [7.157, 0.529, 14.296], [7.886, 7.134, 11.156], [6.549, 3.48, 11.443], [2.454, 8.808, 9.234], [7.954, 4.515, 5.808], [6.333, 6.453, 10.734], [3.749, 8.804, 8.245], [10.024, 2.492, 7.23], [2.183, 3.877, 5.678], [6.359, 2.834, 9.923], [4.959, 3.397, 7.624], [2.635, 10.042, 10.293], [9.281, 3.049, 12.592], [3.728, 3.622, 5.248], [8.817, 10.15, 5.945], [9.662, 0.844, 5.213], [1.021, 2.878, 5.082], [1.15, 9.013, 8.243], [2.405, 6.023, 12.44], [6.393, 6.462, 9.113], [2.187, 6.271, 7.736], [8.711, 2.586, 14.004], [2.691, 3.072, 10.383], [5.723, 0.973, 8.023], [9.463, 8.539, 9.789], [2.596, 8.626, 12.513], [6.803, 7.678, 8.095], [1.872, 5.429, 5.269], [10.202, 9.527, 8.727], [5.679, 7.827, 6.926], [1.329, 2.252, 10.155], [5.149, 3.364, 5.996], [10.038, 2.383, 5.602], [9.385, 9.998, 7.446], [8.171, 4.303, 7.424], [5.798, 0.552, 6.441], [3.856, 2.23, 9.637], [9.48, 3.697, 8.172], [8.848, 3.365, 5.062], [9.763, 1.708, 11.783], [4.233, 8.568, 6.731], [7.977, 8.68, 10.366], [9.341, 2.924, 9.563], [7.244, 10.468, 6.061], [8.555, 5.945, 5.292], [9.135, 7.288, 6.011], [2.972, 3.322, 11.929], [5.259, 2.344, 8.837], [8.223, 7.359, 7.37], [0.26, 7.228, 6.189], [1.817, 6.752, 6.224], [8.934, 8.699, 5.21], [10.303, 1.806, 10.27], [0.586, 0.995, 23.195], [4.487, 4.474, 19.524], [3.18, 2.745, 22.11], [4.563, 7.837, 19.43], [8.428, 6.245, 22.087], [5.824, 6.031, 19.416], [2.064, 4.494, 21.814], [0.587, 5.261, 17.582], [7.309, 4.496, 21.802], [1.932, 4.313, 13.27], [4.551, 2.749, 23.583], [6.993, 9.739, 23.62], [5.845, 0.994, 23.206], [6.304, 9.304, 16.25], [3.181, 6.247, 22.107], [8.79, 1.531, 15.66], [8.426, 9.745, 22.086], [1.737, 2.743, 23.631], [-0.008, 2.357, 16.116], [8.314, 4.537, 18.173], [2.039, 0.473, 15.62], [5.846, 4.495, 23.203], [9.795, 2.745, 23.562], [0.59, 4.492, 23.197], [8.625, 1.168, 17.937], [5.886, 2.681, 12.612], [5.452, 4.004, 17.676], [4.59, 1.001, 21.625], [4.591, 7.995, 21.623], [6.994, 6.245, 23.618], [1.736, 6.245, 23.624], [6.018, 0.602, 18.287], [7.31, 7.994, 21.799], [9.837, 0.998, 21.605], [1.761, 5.29, 15.15], [8.849, 7.948, 17.952], [9.838, 7.999, 21.607], [8.704, 2.691, 19.964], [8.656, 8.516, 13.79], [5.847, 7.992, 23.202], [7.253, 2.763, 18.298], [6.994, 2.746, 23.62], [0.589, 7.996, 23.194], [6.404, 8.343, 18.774], [3.179, 9.748, 22.106], [4.55, 9.748, 23.578], [8.671, 9.962, 16.01], [1.735, 9.746, 23.627], [10.245, 7.877, 19.538], [0.618, 6.185, 19.878], [4.522, 1.181, 19.544], [8.744, 9.829, 19.814], [9.796, 6.246, 23.561], [4.55, 6.247, 23.583], [3.338, 2.799, 19.976], [7.701, 9.718, 17.927], [3.675, 8.788, 17.866], [1.558, 2.006, 17.168], [3.406, 6.2, 19.949], [10.051, 4.564, 19.389], [8.427, 2.746, 22.087], [10.001, 1.041, 19.511], [2.062, 0.997, 21.812], [9.838, 4.493, 21.609], [2.694, 3.717, 17.253], [2.065, 7.999, 21.814], [4.588, 4.5, 21.624], [3.584, 9.749, 20.025], [9.794, 9.751, 23.56], [7.309, 0.994, 21.808], [6.119, 8.659, 13.674], [7.457, 6.482, 18.336], [4.618, 10.297, 16.804], [2.037, 9.622, 18.592], [7.161, 2.478, 16.261], [8.919, 5.917, 13.63], [0.573, 2.753, 18.922], [2.978, 1.205, 14.46], [4.566, 1.032, 15.098], [0.73, 0.31, 17.974], [2.065, 5.239, 16.784], [8.131, 3.795, 11.732], [0.123, 3.962, 12.725], [7.323, 9.602, 11.508], [2.532, 2.819, 14.622], [0.996, 9.65, 20.051], [8.659, 6.318, 19.977], [9.108, 7.23, 12.795], [5.181, 5.184, 16.4], [4.734, 10.109, 11.891], [6.538, 6.204, 16.482], [7.282, 9.482, 14.826], [5.436, 7.674, 11.309], [6.025, 2.47, 14.495], [5.858, 2.807, 19.761], [1.246, 8.246, 18.053], [3.728, 6.057, 17.014]]}, "run_times": ["melt and quench of 2 cells with the learned potential PET-MAD, 64 runs (169 atoms): 4,422 to 5,879 s each on 4 vCPUs (AMD EPYC).", "r²SCAN relaxation, 128 runs (169 atoms): 109 to 1,428 s each on 16 vCPUs (AMD EPYC, Intel Xeon).", "HSE06 single point, 4 runs (169 atoms): 686 to 1,022 s each on 16 vCPUs (AMD EPYC)."]}